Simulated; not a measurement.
{"formula": "BaSrSn", "space_group": "Pnma", "property": "refractive index and optical absorption", "method": {"name": "r²SCAN by independent particles, moved to HSE06's gap, without excitons, local fields, phonons or spin–orbit coupling", "program": "dft", "known_error": "In our tests on 54 crystals with direct gaps over 1.2 eV, it missed the refractive index measured below the gap by 3% on average, while Abbe numbers were about a quarter too high, and absorption near the edge was often only half the measured."}, "notes": ["Coordinates of k are in the reciprocal axes of the conventional cell."], "caution": "The crystal's structure or ground state is in some doubt; see the notes after the results.", "structure": {"cell": {"a": 8.239, "b": 5.645, "c": 10.618}, "sites": [["Ba", "4c", 0.1676, 0.25, 0.0782], ["Sr", "4c", 0.0168, 0.25, 0.6801], ["Sn", "4c", 0.2336, 0.25, 0.3985]], "relaxed_in": "r²SCAN", "starting_structure": "a calculated one from the Open Quantum Materials Database"}, "values": {"refractive_index_at_long_wavelengths": 4.05, "electronic_permittivity": 16.4, "refractive_index_at_589_nm": 3.28, "refractive_index_at_589_nm_by_polarisation": {"along a": 3.18, "along b": 3.26, "along c": 3.43}, "birefringence_at_long_wavelengths": 0.157, "birefringence_at_589_nm": 0.248, "abbe_number": null, "onset_of_direct_absorption_at_1_per_μm_eV": 0.58, "onset_above_band_gap_eV": 0.24, "onset_of_direct_absorption_at_10_per_μm_eV": 1.15, "direct_absorption_at_589_nm_per_μm": 62, "efficiency_of_an_ideal_solar_cell_0.5_μm_thick_by_direct_absorption_percent": 6.0}, "ground_state": {"method": "r²SCAN", "program": "dft", "energy_above_hull_meV_per_atom": 73, "magnetic_order": "none"}, "notes_on_the_results": {"notes": ["Every transition is moved up by 0.03 eV, which makes the least direct gap 0.54 eV, as in HSE06. The band gap in HSE06 is 0.34 eV, and without phonons nothing is absorbed between the two.", "The transition across r²SCAN's least direct gap, at a point near k = (0, 0.1, 0), is weak: its Kane energy 2|p|²/m is 0.37 eV, as a mean over polarisations (0.00 along a, 1.1 along b and 0.00 along c). The first transition at that point whose mean Kane energy is 1 eV or more lies 1.02 eV higher.", "Some polarisation reaches 1 per μm at 0.55 eV, and at 0.71 eV all of them do, a spread of 0.17 eV. By axis, it is first reached at 0.71 eV along a, 0.55 eV along b and 0.60 eV along c.", "Up to 8 eV, the mean ε₂, smoothed, has a peak of 21 at 1.6 eV.", "Light of 589 nm lies above the direct gap, so the index there is the real part of a complex one, which we haven't tested and which can change fast with the wavelength. The mean index doesn't rise from 656 nm to 486, where it is 4.01 and 2.52, so it has no Abbe number.", "Sunlight (AM1.5G) offers 68.1 mA/cm² above the band gap of 0.34 eV, of which a film 500 nm thick on a mirror, with no reflection at its front, absorbs 61.9 by direct transitions. With only the radiative loss of a perfect absorber with that gap, a film's efficiency would be 6.0%.", "The onsets share the error of HSE06's gap. In our tests on 27 semiconductors to which it gave under 1 eV, HSE06 missed the measured gap by 0.2 eV on average.", "The remaining notes are on the crystal's structure and ground state.", "The crystal lies 73 meV per atom above another structure of this formula, one built by analogy with a form of BaCaSn, in space group Pnma too but with its atoms arranged differently.", "In r²SCAN, a gap as narrow as this crystal's is often half the real one, or less."]}, "run_times": {"this_property": ["HSE06 single point with band energies (12 atoms, 32 k-points, bands at 3 k-points): 28 s on 32 vCPUs (AMD EPYC).", "r²SCAN single point with independent-particle optics, 2 runs (12 atoms, 80 k-points): 46 s (1 k-point for the optics, 62 empty bands) and 16 min (122 empty bands) on 4 vCPUs (AMD EPYC).", "Together these used 81 vCPU-minutes."]}}